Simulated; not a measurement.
{"formula": "Pb3ZrTi2O9", "space_group": "Cm", "property": "surface energy and band edges", "of": {"face": "(1 1 2)", "terminations": ["half a plane of O, with Ti (out of PbTiO) at 0.42 Å and O at 0.81 Å beneath it as cut", "PbO (out of PbTiO), with half a plane of O at 0.54 Å and TiO at 1.05 Å beneath it as cut"]}, "method": {"name": "r²SCAN on a slab", "program": "dft"}, "notes": ["The cut isn't flat, but goes round some atoms.", "The slab's two sides differ, so its energy and stress are their means, and any pair of numbers is in the order of the terminations.", "The slab is bare and stoichiometric. A learned potential (PET-OMat) chose its cut.", "The values leave out spin–orbit coupling.", "The remaining notes are on the crystal's structure and ground state.", "The gap in r²SCAN is typically 20 to 30% too narrow, by our tests."], "caution": "Some of these results are doubtful; see the notes after them.", "structure": {"cell": {"a": 10.276, "b": 5.604, "c": 7.035, "beta": 94.12}, "sites": [["Pb", "2a", 0, 0, 0], ["Pb", "2a", 0.3231, 0, 0.6337], ["Pb", "2a", 0.6577, 0, 0.3081], ["Zr", "2a", 0.6818, 0, 0.8039], ["Ti", "2a", 0.0066, 0, 0.4733], ["Ti", "2a", 0.3522, 0, 0.1323], ["O", "2a", 0.2168, 0, 0.275], ["O", "2a", 0.5385, 0, 0.9697], ["O", "2a", 0.8699, 0, 0.6121], ["O", "4b", 0.1232, 0.2377, 0.6052], ["O", "4b", 0.2997, 0.2449, 0.9496], ["O", "4b", 0.4615, 0.2527, 0.2828]], "relaxed_in": "r²SCAN", "starting_structure": "a calculated one from the Alexandria database", "slab": {"atoms": 90, "thickness_A": 16.9, "surface_cell": {"a": 5.85, "b": 12.32, "gamma": 94.3}}}, "values": {"mean_surface_energy_J_per_m2": null, "ionisation_energy_eV": null, "electron_affinity_eV": null}, "ground_state": {"method": "r²SCAN", "program": "dft", "energy_above_hull_meV_per_atom": 20, "magnetic_order": "none"}, "notes_on_the_results": {"notes": ["As cut, the slab has an electric field inside, from a polar cut or from charge that passes between its sides, and it wasn't relaxed. Another termination of this face needn't have one. Such a field tilts a slab's levels, and makes its energy depend on its thickness. So its figures are unreliable, and none is given as a value.", "The cut breaks 15.3 Pb–O (2.44 to 2.88 Å), 5.6 Ti–O (1.96 to 2.05 Å) and 1.4 Zr–O (2.09 Å) bonds per nm², besides 2.8 Pb–O (2.94 to 2.95 Å) contacts, for the two new faces together."], "on_the_method": {"known_error": "None applies, since it gives no value."}}, "run_times": {"this_property": ["The learned potential PET-OMat, first guess at the structure, which DFT may not use (15 atoms): 15 s on 4 vCPUs (AMD EPYC).", "The learned potential PET-OMat, screening and relaxations of candidate slabs, 6 runs (at most 128 atoms): from 88 s (1 face) to 15 min (13 faces) on 16 vCPUs (AMD EPYC), summing to 36 min.", "r²SCAN single point, 24 runs: from 13 s (30 atoms, 36 k-points) to 11 min (150 atoms, 35 k-points, cell with vacuum) on 16 vCPUs (AMD EPYC), summing to 60 min.", "r²SCAN single point, 5 runs (15 atoms): from 15 s (81 k-points) to 24 s (72 k-points) on 4 vCPUs (AMD EPYC), summing to 1.7 min.", "r²SCAN single point (180 atoms, 30 k-points, cell with vacuum): 9.9 min on 32 vCPUs (AMD EPYC).", "r²SCAN single point with band energies, 2 runs (15 atoms, bands at 1 k-point): 12 s (36 k-points) and 14 s (48 k-points) on 4 vCPUs (AMD EPYC).", "HSE06 single point with band energies (15 atoms, 48 k-points, bands at 4 k-points): 38 s on 16 vCPUs (AMD EPYC).", "Together these used 31 vCPU-hours.", "These runs were for 9 cuts of its faces together."]}}